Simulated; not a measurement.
{"formula": "CaAu2Ge", "space_group": "Pnma", "property": "orbital make-up of the electronic states", "method": {"name": "r²SCAN, with Löwdin's projections of the states", "program": "our DFT code", "known_error": "In our tests on 61 crystals, our DFT code and VASP agreed within 0.05 eV on a centre and 1 point on a share nine times in ten, but another choice of orbitals often changes a share by 10 to 60% of itself, and typically moves a centre by 0.1 eV, or by 0.3 for an early metal's d and 0.7 for a metal's p."}, "notes": ["Our DFT code projects the states on free atoms' orbitals, made orthogonal by Löwdin's method, and our own script averages over energy, so counts and shares are approximate.", "A shell's centre is the mean energy of the middle 80% of its filled states, over all its element's atoms, and its marks are the means around their 10% and 90% points. Its count includes its share of the bonds, so a formally empty shell has one too.", "Energies are from the Fermi level, and states are counted down to −12 eV, or −17 for Ge 4s and Ge 4p. A shell may have gaps between its marks, so its centre is a mean and needn't be a level. Weight in a distant band can pull a mark far out, and the centre too.", "Densities of states are of both spins, and are converged to about 5%, except beside narrow peaks and in dips. Those at the Fermi level are averaged over about 0.1 eV, so beside a steep edge they take in its tail.", "The rest of the states lies in shells that aren't named, such as most elements' outer s, or in no orbital, as between the atoms. Most metals' empty p shells aren't projected on, so their neighbours' counts and shares take in part of that weight.", "The empty d shell of Ca is projected on for the shares, and not for the counts.", "The d shell of Ca is wide enough to take in part of the neighbours' states, so its weight at the Fermi level can be too high.", "These states are calculated without spin–orbit coupling, which would split Au 5d."], "values": {"filled_shells": {"Au 5d": {"electrons_per_atom": 9.7, "centre_eV": -4.73, "lower_mark_eV": -5.9, "upper_mark_eV": -3.3}, "Ge 4s": {"electrons_per_atom": 1.7, "centre_eV": -8.59, "lower_mark_eV": -10.4, "upper_mark_eV": -2.2}, "Ge 4p": {"electrons_per_atom": 3.4, "centre_eV": -3.16, "lower_mark_eV": -6.3, "upper_mark_eV": -0.3}}, "states_at_the_fermi_level_per_eV_per_atom": 0.44, "mean_states_per_eV_per_atom_in_ranges_from_the_fermi_level": {"−1.5 to 0 eV": 0.42, "−0.3 to 0 eV": 0.51, "0 to 0.3 eV": 0.39, "0 to 1.5 eV": 0.27}, "shares_at_the_fermi_level_percent": {"Ge 4p": 43, "Ca 3d": 21, "Au 5d": 13, "Ge 4s": 2, "the rest": 21}, "states_at_the_fermi_level_per_eV_per_atom_of_its_element": {"Ca 3d": 0.37, "Au 5d": 0.12, "Ge 4s": 0.03, "Ge 4p": 0.74}}, "structure": {"cell": {"a": 6.921, "b": 4.505, "c": 10.356}, "sites": [["Ca", "4c", 0.2357, 0.25, 0.1627], ["Au", "4c", 0.2982, 0.25, 0.4572], ["Au", "4c", 0.4634, 0.25, 0.8839], ["Ge", "4c", 0.0838, 0.25, 0.8543]], "relaxed_in": "r²SCAN", "starting_structure": "a calculated one from the Alexandria database"}, "ground_state": {"method": "r²SCAN", "program": "our DFT code", "energy_above_hull_meV_per_atom": 37, "magnetic_order": "none"}, "notes_on_the_results": {"notes": ["Within 1.5 eV of the Fermi level the density of states, per eV and atom and averaged over about 0.1 eV, is highest (0.55) at −0.55 eV. It stays above half of that from −1.33 to +0.93 eV. Within 1.5 eV of the Fermi level it is lowest (0.13) at +1.25 eV."]}, "run_times": {"this_property": ["Our DFT code, r²SCAN single point with density of states, 2 runs (16 atoms, 160 k-points, 1,050-point k-mesh for the density of states): 57 to 60 s each on 16 vCPUs (AMD EPYC).", "Of these, the runs added for the analysis of the shells (methods run: r²SCAN) used 16 vCPU-minutes.", "Of these, the runs added for the analysis of the Fermi level (methods run: r²SCAN) used 15 vCPU-minutes.", "A calculation may also rest on runs that weren't added for it."]}}